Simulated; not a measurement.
{"formula": "YAgTeSe", "space_group": "P2_1", "property": "phonon spectrum", "method": {"name": "harmonic phonons by finite displacements in r²SCAN+rVV10", "program": "The DFT code for the forces and phonopy 4.13 for the interpolation, with our own scripts for the force constants and sums", "known_error": "In our tests of r²SCAN on insulators without moments, the highest optical frequency at Γ, without any longitudinal shift, was typically 1.3% from the measured one (91 crystals) and the entropy at 298 K 1.2% (62), with nine in ten within about 6 and 4%, but one soft polar mode was 30% too low."}, "notes": ["The force constants are from frozen waves at 8 distinct wavevectors, on a superlattice that is at least 8 Å across.", "The LO–TO splitting is from Born charges and ε∞ found by perturbation theory with r²SCAN.", "The optical frequencies at Γ are without the shift of the longitudinal modes.", "On a superlattice under 10 Å across the displacements may be off by 5% or more, since it has few of the long waves on which they rest.", "The sums over the modes are given whether or not the crystal survives to each temperature, and leave out anharmonicity and thermal expansion.", "An instability between the calculated wavevectors could be missed, as could a weak one to a uniform strain.", "The Debye temperature is that of a Debye spectrum with the same mean frequency, and can lie far from the usual one, which rests on the sound waves.", "The dispersion's lines are in the reciprocal axes of the conventional cell, and run from Γ up to the wave that doubles the primitive cell. A point with * is interpolated, which is least sure for the lowest branches, and can make a real mode imaginary. At ζ = 0 the longitudinal modes have their shift for that direction. On a superlattice under 10 Å across, a low mode with * can be off by half or more, as one was in our test of HfVGe.", "Wavevectors q are in the reciprocal axes of the conventional cell.", "The values leave out spin–orbit coupling.", "The remaining notes are on the crystal's structure and ground state.", "r²SCAN+rVV10 puts Cu's and Ag's filled d levels too high, so such a compound's gap is typically 0.6 to 1.1 eV too narrow, and can close."], "values": {"has_imaginary_modes": false, "highest_frequency_cm-1": 218, "optical_frequencies_at_gamma_cm-1": [36, 50, 50, 63, 65, 78, 86, 92, 123, 123, 126, 129, 131, 143, 147, 154, 161, 169, 171, 178, 185], "highest_longitudinal_frequency_at_gamma_cm-1": 218, "frequencies_at_zone_boundary_cm-1": {"q = (1/2, 0, 0)": [34, 40, 45, 52, 56, 64, 89, 89, 95, 96, 110, 114, 116, 120, 130, 133, 137, 144, 149, 159, 171, 175, 185, 193], "q = (1/2, 1/2, 1/2)": [35, 35, 39, 39, 59, 59, 82, 82, 96, 96, 108, 108, 114, 114, 129, 129, 144, 144, 157, 157, 173, 173, 188, 188], "q = (0, 0, 1/2)": [35, 36, 40, 41, 53, 59, 75, 82, 89, 92, 94, 106, 116, 124, 125, 127, 139, 141, 151, 160, 169, 181, 193, 215], "q = (1/2, 0, 1/2)": [35, 37, 48, 48, 56, 60, 71, 73, 84, 85, 109, 113, 121, 126, 131, 133, 140, 150, 155, 161, 175, 179, 182, 184], "q = (0, 1/2, 0)": [35, 35, 41, 41, 55, 55, 80, 80, 87, 87, 102, 102, 119, 119, 126, 126, 139, 139, 155, 155, 172, 172, 208, 208], "q = (1/2, 1/2, 0)": [37, 37, 46, 46, 62, 62, 71, 71, 85, 85, 113, 113, 123, 123, 131, 131, 148, 148, 156, 156, 178, 178, 183, 183], "q = (0, 1/2, 1/2)": [37, 37, 42, 42, 51, 51, 54, 54, 93, 93, 112, 112, 122, 122, 132, 132, 152, 152, 158, 158, 172, 172, 184, 184]}, "dispersion_cm-1": {"(ζ, 0, 0)": {"ζ = 0": [0, 0, 0, 36, 50, 50, 63, 65, 78, 87, 92, 123, 124, 127, 129, 131, 143, 154, 160, 164, 169, 178, 185, 211], "ζ = 1/8*": [17, 19, 33, 36, 49, 51, 64, 70, 81, 89, 94, 120, 122, 128, 130, 132, 142, 153, 158, 162, 170, 178, 184, 209], "ζ = 1/4*": [31, 32, 37, 48, 51, 55, 72, 76, 90, 98, 100, 114, 116, 126, 130, 133, 140, 148, 152, 161, 170, 177, 183, 204], "ζ = 3/8*": [34, 39, 43, 51, 54, 61, 81, 83, 101, 104, 106, 108, 113, 122, 130, 133, 141, 142, 150, 160, 170, 176, 184, 197], "ζ = 1/2": [34, 40, 45, 52, 56, 64, 89, 89, 95, 96, 110, 114, 116, 120, 130, 133, 137, 144, 149, 159, 171, 175, 185, 193]}, "(0, ζ, 0)": {"ζ = 0": [0, 0, 0, 36, 50, 50, 63, 65, 78, 86, 93, 123, 123, 126, 131, 139, 145, 147, 154, 161, 169, 171, 185, 216], "ζ = 1/8*": [12, 15, 21, 36, 51, 52, 64, 64, 78, 86, 95, 122, 122, 126, 131, 139, 142, 147, 155, 157, 170, 172, 189, 216], "ζ = 1/4*": [23, 27, 35, 39, 55, 55, 65, 66, 79, 86, 100, 119, 119, 124, 130, 134, 140, 144, 152, 156, 170, 172, 196, 215], "ζ = 3/8*": [32, 34, 36, 44, 54, 56, 73, 78, 81, 86, 101, 113, 117, 122, 126, 129, 140, 140, 154, 156, 171, 172, 203, 212], "ζ = 1/2": [35, 35, 41, 41, 55, 55, 80, 80, 87, 87, 102, 102, 119, 119, 126, 126, 139, 139, 155, 155, 172, 172, 208, 208]}, "(0, 0, ζ)": {"ζ = 0": [0, 0, 0, 36, 50, 51, 63, 65, 78, 86, 92, 123, 123, 129, 131, 139, 143, 147, 154, 166, 169, 175, 178, 217], "ζ = 1/8*": [12, 15, 21, 36, 50, 54, 62, 66, 78, 87, 94, 122, 122, 129, 131, 139, 140, 148, 151, 162, 170, 179, 180, 217], "ζ = 1/4*": [23, 26, 35, 38, 54, 56, 64, 67, 78, 88, 98, 119, 120, 127, 130, 135, 139, 145, 150, 160, 170, 180, 186, 216], "ζ = 3/8*": [32, 33, 37, 44, 53, 58, 72, 78, 79, 90, 98, 114, 116, 123, 128, 130, 139, 142, 151, 160, 169, 180, 191, 215], "ζ = 1/2": [35, 36, 40, 41, 53, 59, 75, 82, 89, 92, 94, 106, 116, 124, 125, 127, 139, 141, 151, 160, 169, 181, 193, 215]}}, "density_of_states": {"bin_width_cm-1": 20, "percent_of_modes": [0, 10, 13, 9, 10, 10, 18, 11, 10, 7, 2]}, "mean_frequency_cm-1": 110, "mean_frequency_by_element_cm-1": {"Ag": 71, "Y": 130, "Te": 108, "Se": 132}, "debye_temperature_of_the_mean_frequency_K": 212, "widest_gap_cm-1": 0, "zero_point_energy_meV_per_atom": 20.5, "vibrational_free_energy_meV_per_atom": {"50 K": 19, "100 K": 12, "200 K": -17, "298 K": -57, "600 K": -226, "1000 K": -509}, "vibrational_entropy_J_per_K_mol_atoms": {"50 K": 8.1, "100 K": 19.5, "200 K": 34.7, "298 K": 44.2, "600 K": 61.4, "1000 K": 74.1}, "isochoric_heat_capacity_J_per_K_mol_atoms": {"50 K": 12.3, "100 K": 19.9, "200 K": 23.5, "298 K": 24.3, "600 K": 24.8, "1000 K": 24.9}, "isochoric_specific_heat_at_298_K_J_per_g_K": 0.241, "mean_on_site_force_constant_N_per_m": {"Ag": 40, "Y": 101, "Te": 102, "Se": 91}, "rms_displacement_along_one_axis_at_298_K_Å": {"Ag": 0.16, "Y": 0.104, "Te": 0.106, "Se": 0.107}, "rms_displacement_along_one_axis_at_0_K_Å": {"Ag": 0.053, "Y": 0.043, "Te": 0.04, "Se": 0.045}, "rms_displacement_by_axis_at_298_K_Å": {"Ag": {"a": 0.18, "b": 0.15, "c": 0.149}, "Y": {"a": 0.103, "b": 0.103, "c": 0.105}, "Te": {"a": 0.107, "b": 0.107, "c": 0.105}, "Se": {"a": 0.105, "b": 0.107, "c": 0.11}}}, "structure": {"cell": {"a": 4.435, "b": 6.944, "c": 6.935, "beta": 91.11}, "sites": [["Ag", "2a", 0.0024, 0, 0.2471], ["Y", "2a", 0.2107, 0.4832, 0.2757], ["Te", "2a", 0.2921, 0.1963, 0.9476], ["Se", "2a", 0.2717, 0.7889, 0.546]], "relaxed_in": "r²SCAN+rVV10", "starting_structure": "a calculated one from the Open Quantum Materials Database"}, "ground_state": {"method": "r²SCAN+rVV10", "program": "dft", "energy_above_hull_meV_per_atom": 48, "magnetic_order": "none"}, "notes_on_the_results": {"notes": ["The zone's boundary is listed only where a wave doubles the cell. The softest mode there has 91% of its kinetic energy on Ag. Ag moves furthest.", "The spectrum has no gap wider than 6 cm⁻¹."]}, "run_times": {"this_property": ["r²SCAN+rVV10 single point (8 atoms, 128 k-points): 29 s on 4 vCPUs (Intel Xeon).", "r²SCAN+rVV10 single point, 108 runs: from 7 s (8 atoms, 128 k-points) to 30 s (16 atoms, 64 k-points) on 16 vCPUs, summing to 30 min.", "r²SCAN DFPT permittivity and Born charges with their ground state (8 atoms, 112 k-points, further k-points of its own for the field's response): 55 s on 16 vCPUs (AMD EPYC).", "phonopy, phonon spectrum and thermal properties from given force constants (8 atoms): 2 s on 4 vCPUs (AMD EPYC).", "phonopy, phonon density of states from given force constants (8 atoms): 1 s on 4 vCPUs (AMD EPYC).", "phonopy, phonon dispersion from given force constants (8 atoms): 1 s on 4 vCPUs (AMD EPYC).", "Together these used 8.4 vCPU-hours."]}}